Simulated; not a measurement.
{"material": "amorphous Y₀.₉Ga₀.₁O₁.₅ on 4H-SiC", "family": "amorphous insulators on GaN and silicon carbide", "design": {"channel": "4H-SiC", "host": "Y", "guest": "Ga", "share": 0.1, "nitrogen": 0}, "what": "one periodic stack of amorphous Y₀.₉Ga₀.₁O₁.₅ and 4H-SiC(0001), with two interfaces", "formula": "Ga4Y34C120H24O69Si120", "method": "Quenched from the melt with the learned potential PET-MAD, and partly relaxed in r²SCAN with the channel's inner planes held. The barriers use this stack's line-up, HSE06 edges for the channel, and dielectric-dependent PBE0 edges for the vibrating glass. The channel is two mirrored halves, whose backs are capped with hydrogen and face each other across a gap.", "check_against_measurements": {"summary": "Barriers for holes were compared with 18 photoemission values from three groups, mostly of simple oxides on GaN. A change of insulator within one group's values was 0.63 eV off, against 1.03 eV for predicting no change, but among the metal oxides alone it was hardly better than predicting no change. Barriers for electrons failed the same check (1.6 eV off, no better than no change), and oxynitrides, the interface's own dipole and the other properties are unchecked.", "properties": {"barrier for holes": {"bar": "missed, with an error in a change of 0.63 eV, where 0.5 was allowed and predicting no change gives 1.03", "least_change_taken_as_resolved": "0.65 eV"}}, "failed": {"barrier for electrons": "an error in a change of 1.63 eV, against a bar of 0.50 and 1.60 for predicting no change"}}, "known_limit": "Against 12 measured cases on GaN and SiC, ten of this method's conduction edges were within about 0.8 eV, as often high as low. MgO's was about 3 eV too low, and that of an oxide of Al and Ti 1.5 eV too high. So a change in the barrier for electrons between insulators was no better than predicting none.", "caveats": ["By our own rule, a cell is partly crystallised if its cations' strongest Bragg peak is over half a perfect crystal's. Glassy ones have 0.15 to 0.4 of it, and some lie between.", "The hybrid's gaps of these glasses can miss those of real films by about 2 eV either way. Silica's is 9.9 eV against a measured 8.9 (Afanas'ev and Stesmans, 2000), and MgO's barriers on GaN are 2.3 eV for holes and 0.1 for electrons, against a measured 1.2 and 2.8 (Supardan and colleagues, 2019)."], "quench_ps": 13.8, "partly_crystallised": false, "strongest_bragg_peak_of_the_cations": 0.408, "barriers_ev": {"electrons": 0.217, "holes": 2.322}, "r2scan_gap_at_one_k_point_ev": 1.885, "largest_force_left_ev_angstrom": 0.607, "structure_from_learned_potential": {"lattice_angstrom": [[9.228, 5.328, 0.0], [-9.228, 5.328, 0.0], [0.0, 0.0, 45.175]], "sites_fractional": [["Si", 0.003, 0.5037, 0.6057], ["Si", 0.1674, 0.8355, 0.6032], ["Si", 0.0012, 0.0038, 0.6076], ["Si", 0.1717, 0.3389, 0.6067], ["Si", 0.3361, 0.6732, 0.6067], ["Si", 0.3339, 0.1699, 0.6086], ["Si", 0.5015, 0.5045, 0.608], ["Si", 0.6688, 0.8429, 0.605], ["Si", 0.4974, 0.0037, 0.6068], ["Si", 0.6701, 0.3353, 0.6095], ["Si", 0.8397, 0.6704, 0.6051], ["Si", 0.8364, 0.169, 0.6078], ["C", 0.1682, 0.6683, 0.5916], ["C", 0.3334, 0.0051, 0.5924], ["C", 0.1691, 0.1701, 0.5935], ["C", 0.3376, 0.5054, 0.593], ["C", 0.5004, 0.8387, 0.5921], ["C", 0.5027, 0.3367, 0.595], ["C", 0.6695, 0.6709, 0.594], ["C", 0.8372, 0.0052, 0.5923], ["C", 0.6684, 0.1696, 0.594], ["C", 0.8339, 0.5006, 0.5929], ["C", 0.001, 0.8376, 0.5917], ["C", 0.0026, 0.3364, 0.5933], ["Si", 0.1669, 0.6664, 0.5503], ["Si", 0.3336, 0.0016, 0.5507], ["Si", 0.1672, 0.1671, 0.5514], ["Si", 0.3342, 0.5007, 0.5511], ["Si", 0.4999, 0.8345, 0.5507], ["Si", 0.5003, 0.3337, 0.5519], ["Si", 0.6667, 0.667, 0.5511], ["Si", 0.8342, 0.0014, 0.5508], ["Si", 0.667, 0.1673, 0.5516], ["Si", 0.8329, 0.4993, 0.5509], ["Si", 0.9998, 0.8344, 0.5503], ["Si", 0.0003, 0.3335, 0.5512], ["C", 0.1667, 0.5, 0.5371], ["C", 0.3333, 0.8333, 0.5371], ["C", 0.1667, 1.0, 0.5371], ["C", 0.3333, 0.3333, 0.5371], ["C", 0.5, 0.6667, 0.5371], ["C", 0.5, 0.1667, 0.5371], ["C", 0.6667, 0.5, 0.5371], ["C", 0.8333, 0.8333, 0.5371], ["C", 0.6667, 1.0, 0.5371], ["C", 0.8333, 0.3333, 0.5371], ["C", 0.0, 0.6667, 0.5371], ["C", 0.0, 0.1667, 0.5371], ["Si", 0.1667, 0.5, 0.4952], ["Si", 0.3333, 0.8333, 0.4952], ["Si", 0.1667, 1.0, 0.4952], ["Si", 0.3333, 0.3333, 0.4952], ["Si", 0.5, 0.6667, 0.4952], ["Si", 0.5, 0.1667, 0.4952], ["Si", 0.6667, 0.5, 0.4952], ["Si", 0.8333, 0.8333, 0.4952], ["Si", 0.6667, 1.0, 0.4952], ["Si", 0.8333, 0.3333, 0.4952], ["Si", 0.0, 0.6667, 0.4952], ["Si", 0.0, 0.1667, 0.4952], ["C", 0.1667, 0.6667, 0.4812], ["C", 0.3333, 0.0, 0.4812], ["C", 0.1667, 0.1667, 0.4812], ["C", 0.3333, 0.5, 0.4812], ["C", 0.5, 0.8333, 0.4812], ["C", 0.5, 0.3333, 0.4812], ["C", 0.6667, 0.6667, 0.4812], ["C", 0.8333, 0.0, 0.4812], ["C", 0.6667, 0.1667, 0.4812], ["C", 0.8333, 0.5, 0.4812], ["C", 0.0, 0.8333, 0.4812], ["C", 0.0, 0.3333, 0.4812], ["Si", 0.1667, 0.6667, 0.4394], ["Si", 0.3333, 0.0, 0.4394], ["Si", 0.1667, 0.1667, 0.4394], ["Si", 0.3333, 0.5, 0.4394], ["Si", 0.5, 0.8333, 0.4394], ["Si", 0.5, 0.3333, 0.4394], ["Si", 0.6667, 0.6667, 0.4394], ["Si", 0.8333, 0.0, 0.4394], ["Si", 0.6667, 0.1667, 0.4394], ["Si", 0.8333, 0.5, 0.4394], ["Si", 0.0, 0.8333, 0.4394], ["Si", 0.0, 0.3333, 0.4394], ["C", 1.0, 0.5, 0.4256], ["C", 0.1667, 0.8333, 0.4256], ["C", 0.0, 0.0, 0.4256], ["C", 0.1667, 0.3333, 0.4256], ["C", 0.3333, 0.6667, 0.4256], ["C", 0.3333, 0.1667, 0.4256], ["C", 0.5, 0.5, 0.4256], ["C", 0.6667, 0.8333, 0.4256], ["C", 0.5, 1.0, 0.4256], ["C", 0.6667, 0.3333, 0.4256], ["C", 0.8333, 0.6667, 0.4256], ["C", 0.8333, 0.1667, 0.4256], ["Si", 1.0, 0.5, 0.3837], ["Si", 0.1667, 0.8333, 0.3837], ["Si", 0.0, 0.0, 0.3837], ["Si", 0.1667, 0.3333, 0.3837], ["Si", 0.3333, 0.6667, 0.3837], ["Si", 0.3333, 0.1667, 0.3837], ["Si", 0.5, 0.5, 0.3837], ["Si", 0.6667, 0.8333, 0.3837], ["Si", 0.5, 1.0, 0.3837], ["Si", 0.6667, 0.3333, 0.3837], ["Si", 0.8333, 0.6667, 0.3837], ["Si", 0.8333, 0.1667, 0.3837], ["C", 0.1667, 0.6667, 0.3697], ["C", 0.3333, 0.0, 0.3697], ["C", 0.1667, 0.1667, 0.3697], ["C", 0.3333, 0.5, 0.3697], ["C", 0.5, 0.8333, 0.3697], ["C", 0.5, 0.3333, 0.3697], ["C", 0.6667, 0.6667, 0.3697], ["C", 0.8333, 0.0, 0.3697], ["C", 0.6667, 0.1667, 0.3697], ["C", 0.8333, 0.5, 0.3697], ["C", 0.0, 0.8333, 0.3697], ["C", 0.0, 0.3333, 0.3697], ["H", 0.1667, 0.6667, 0.346], ["H", 0.3333, 0.0, 0.346], ["H", 0.1667, 0.1667, 0.346], ["H", 0.3333, 0.5, 0.346], ["H", 0.5, 0.8333, 0.346], ["H", 0.5, 0.3333, 0.346], ["H", 0.6667, 0.6667, 0.346], ["H", 0.8333, 0.0, 0.346], ["H", 0.6667, 0.1667, 0.346], ["H", 0.8333, 0.5, 0.346], ["H", 0.0, 0.8333, 0.346], ["H", 0.0, 0.3333, 0.346], ["Si", 0.0031, 0.5003, 0.9986], ["Si", 0.1667, 0.8311, 0.9991], ["Si", 0.9963, 0.9982, 0.998], ["Si", 0.1701, 0.3356, 0.9985], ["Si", 0.3341, 0.6701, 0.9988], ["Si", 0.3255, 0.1624, 0.0004], ["Si", 0.5037, 0.5042, 0.998], ["Si", 0.6661, 0.8396, 0.9994], ["Si", 0.5004, 0.0051, 0.0002], ["Si", 0.6685, 0.3352, 0.0055], ["Si", 0.8351, 0.6694, 0.9996], ["Si", 0.8392, 0.1723, 0.9999], ["C", 0.1676, 0.6667, 0.0139], ["C", 0.3323, 0.0001, 0.014], ["C", 0.1627, 0.1661, 0.0136], ["C", 0.3367, 0.503, 0.0128], ["C", 0.4995, 0.8371, 0.0136], ["C", 0.498, 0.3335, 0.013], ["C", 0.6678, 0.6705, 0.013], ["C", 0.8335, 0.002, 0.0137], ["C", 0.6689, 0.1684, 0.0146], ["C", 0.8353, 0.5024, 0.014], ["C", 0.0011, 0.8345, 0.0134], ["C", 0.0047, 0.3365, 0.0137], ["Si", 0.167, 0.6665, 0.0553], ["Si", 0.3325, 0.9993, 0.0556], ["Si", 0.1651, 0.1662, 0.0553], ["Si", 0.3338, 0.5007, 0.0549], ["Si", 0.4996, 0.8337, 0.0554], ["Si", 0.4992, 0.3335, 0.0559], ["Si", 0.6667, 0.6678, 0.0551], ["Si", 0.8338, 0.0002, 0.0553], ["Si", 0.6671, 0.1664, 0.0565], ["Si", 0.8344, 0.5009, 0.0561], ["Si", 0.0003, 0.834, 0.0552], ["Si", 0.0017, 0.3341, 0.0553], ["C", 0.1667, 0.5, 0.0696], ["C", 0.3333, 0.8333, 0.0696], ["C", 0.1667, 1.0, 0.0696], ["C", 0.3333, 0.3333, 0.0696], ["C", 0.5, 0.6667, 0.0696], ["C", 0.5, 0.1667, 0.0696], ["C", 0.6667, 0.5, 0.0696], ["C", 0.8333, 0.8333, 0.0696], ["C", 0.6667, 1.0, 0.0696], ["C", 0.8333, 0.3333, 0.0696], ["C", 0.0, 0.6667, 0.0696], ["C", 0.0, 0.1667, 0.0696], ["Si", 0.1667, 0.5, 0.1115], ["Si", 0.3333, 0.8333, 0.1115], ["Si", 0.1667, 1.0, 0.1115], ["Si", 0.3333, 0.3333, 0.1115], ["Si", 0.5, 0.6667, 0.1115], ["Si", 0.5, 0.1667, 0.1115], ["Si", 0.6667, 0.5, 0.1115], ["Si", 0.8333, 0.8333, 0.1115], ["Si", 0.6667, 1.0, 0.1115], ["Si", 0.8333, 0.3333, 0.1115], ["Si", 0.0, 0.6667, 0.1115], ["Si", 0.0, 0.1667, 0.1115], ["C", 0.1667, 0.6667, 0.1254], ["C", 0.3333, 0.0, 0.1254], ["C", 0.1667, 0.1667, 0.1254], ["C", 0.3333, 0.5, 0.1254], ["C", 0.5, 0.8333, 0.1254], ["C", 0.5, 0.3333, 0.1254], ["C", 0.6667, 0.6667, 0.1254], ["C", 0.8333, 0.0, 0.1254], ["C", 0.6667, 0.1667, 0.1254], ["C", 0.8333, 0.5, 0.1254], ["C", 0.0, 0.8333, 0.1254], ["C", 0.0, 0.3333, 0.1254], ["Si", 0.1667, 0.6667, 0.1672], ["Si", 0.3333, 0.0, 0.1672], ["Si", 0.1667, 0.1667, 0.1672], ["Si", 0.3333, 0.5, 0.1672], ["Si", 0.5, 0.8333, 0.1672], ["Si", 0.5, 0.3333, 0.1672], ["Si", 0.6667, 0.6667, 0.1672], ["Si", 0.8333, 0.0, 0.1672], ["Si", 0.6667, 0.1667, 0.1672], ["Si", 0.8333, 0.5, 0.1672], ["Si", 0.0, 0.8333, 0.1672], ["Si", 0.0, 0.3333, 0.1672], ["C", 1.0, 0.5, 0.181], ["C", 0.1667, 0.8333, 0.181], ["C", 0.0, 0.0, 0.181], ["C", 0.1667, 0.3333, 0.181], ["C", 0.3333, 0.6667, 0.181], ["C", 0.3333, 0.1667, 0.181], ["C", 0.5, 0.5, 0.181], ["C", 0.6667, 0.8333, 0.181], ["C", 0.5, 1.0, 0.181], ["C", 0.6667, 0.3333, 0.181], ["C", 0.8333, 0.6667, 0.181], ["C", 0.8333, 0.1667, 0.181], ["Si", 1.0, 0.5, 0.2229], ["Si", 0.1667, 0.8333, 0.2229], ["Si", 0.0, 0.0, 0.2229], ["Si", 0.1667, 0.3333, 0.2229], ["Si", 0.3333, 0.6667, 0.2229], ["Si", 0.3333, 0.1667, 0.2229], ["Si", 0.5, 0.5, 0.2229], ["Si", 0.6667, 0.8333, 0.2229], ["Si", 0.5, 1.0, 0.2229], ["Si", 0.6667, 0.3333, 0.2229], ["Si", 0.8333, 0.6667, 0.2229], ["Si", 0.8333, 0.1667, 0.2229], ["C", 0.1667, 0.6667, 0.2369], ["C", 0.3333, 0.0, 0.2369], ["C", 0.1667, 0.1667, 0.2369], ["C", 0.3333, 0.5, 0.2369], ["C", 0.5, 0.8333, 0.2369], ["C", 0.5, 0.3333, 0.2369], ["C", 0.6667, 0.6667, 0.2369], ["C", 0.8333, 0.0, 0.2369], ["C", 0.6667, 0.1667, 0.2369], ["C", 0.8333, 0.5, 0.2369], ["C", 0.0, 0.8333, 0.2369], ["C", 0.0, 0.3333, 0.2369], ["H", 0.1667, 0.6667, 0.2606], ["H", 0.3333, 0.0, 0.2606], ["H", 0.1667, 0.1667, 0.2606], ["H", 0.3333, 0.5, 0.2606], ["H", 0.5, 0.8333, 0.2606], ["H", 0.5, 0.3333, 0.2606], ["H", 0.6667, 0.6667, 0.2606], ["H", 0.8333, 0.0, 0.2606], ["H", 0.6667, 0.1667, 0.2606], ["H", 0.8333, 0.5, 0.2606], ["H", 0.0, 0.8333, 0.2606], ["H", 0.0, 0.3333, 0.2606], ["O", 0.7137, 0.4044, 0.9168], ["Y", 0.7317, 0.7397, 0.9314], ["O", 0.5447, 0.1464, 0.8106], ["Ga", 0.834, 0.359, 0.8959], ["O", 0.0009, 0.5129, 0.6427], ["O", 0.5139, 0.5052, 0.9619], ["O", 0.5404, 0.7361, 0.6953], ["Y", 0.3218, 0.2653, 0.7446], ["O", 0.4889, 0.5016, 0.7571], ["O", 0.5329, 0.28, 0.7287], ["Y", 0.8678, 0.336, 0.6767], ["O", 0.8446, 0.0012, 0.8145], ["O", 0.1355, 0.4347, 0.7707], ["O", 0.3401, 0.6782, 0.9625], ["O", 0.8682, 0.7105, 0.8972], ["O", 0.6808, 0.5449, 0.6974], ["O", 0.0061, 0.5235, 0.8934], ["Y", 0.6729, 0.5152, 0.8764], ["O", 0.5072, 0.5138, 0.6454], ["Y", 0.5991, 0.9565, 0.6751], ["Ga", 0.0133, 0.6753, 0.6609], ["Y", 0.0417, 0.8976, 0.7385], ["O", 0.6703, 0.8562, 0.6409], ["O", 0.0172, 0.8323, 0.8188], ["O", 0.678, 0.3381, 0.6463], ["Y", 0.6776, 0.1853, 0.7393], ["O", 0.3506, 0.554, 0.837], ["Y", 0.4947, 0.4765, 0.8099], ["Y", 0.5564, 0.7304, 0.7448], ["O", 0.2835, 0.0472, 0.8509], ["Y", 0.5144, 0.342, 0.6793], ["Y", 0.9906, 0.6497, 0.9316], ["O", 0.8406, 0.1706, 0.644], ["O", 0.0783, 0.7326, 0.6979], ["O", 0.7226, 0.8974, 0.8995], ["Y", 0.7981, 0.7822, 0.8032], ["Ga", 0.0711, 0.7116, 0.8007], ["O", 0.811, 0.219, 0.7827], ["O", 0.7881, 0.7699, 0.7506], ["O", 0.8374, 0.1806, 0.9647], ["O", 0.4371, 0.9739, 0.7041], ["O", 0.3187, 0.3413, 0.6976], ["Y", 0.3112, 0.0515, 0.8033], ["O", 0.2043, 0.3633, 0.8983], ["O", 0.1461, 0.0346, 0.7001], ["O", 0.3162, 0.1582, 0.9645], ["Y", 0.6954, 0.7017, 0.6678], ["O", 0.1589, 0.8249, 0.6394], ["O", 0.3016, 0.2582, 0.7966], ["Y", 0.3515, 0.5201, 0.9311], ["Y", 0.0746, 0.5382, 0.735], ["O", 0.0523, 0.0537, 0.8845], ["Y", 0.0664, 0.8675, 0.8703], ["O", 0.508, 0.0233, 0.964], ["O", 0.0894, 0.4157, 0.6955], ["O", 0.7622, 0.1313, 0.7015], ["Y", 0.5112, 0.235, 0.9373], ["Y", 0.0323, 0.2178, 0.7919], ["Y", 0.2766, 0.9701, 0.6746], ["O", 0.8466, 0.1987, 0.8987], ["Y", 0.7973, 0.3771, 0.8126], ["O", 0.0023, 0.0061, 0.6434], ["Y", 0.3426, 0.8488, 0.9302], ["O", 0.2754, 0.9923, 0.7542], ["O", 0.3362, 0.1689, 0.6456], ["O", 0.1708, 0.8231, 0.9633], ["O", 0.0023, 0.6776, 0.7618], ["Y", 0.8705, 0.0722, 0.8649], ["Y", 0.2619, 0.2477, 0.8638], ["O", 0.5504, 0.7455, 0.7943], ["O", 0.3465, 0.683, 0.8978], ["O", 0.0388, 0.5458, 0.8208], ["O", 0.2759, 0.8187, 0.8018], ["Y", 0.1547, 0.4905, 0.8671], ["O", 0.8384, 0.6682, 0.9637], ["O", 0.7406, 0.3393, 0.8588], ["O", 0.6045, 0.9738, 0.8512], ["O", 0.077, 0.1036, 0.7562], ["O", 0.3598, 0.2269, 0.9062], ["O", 0.989, 0.9939, 0.9619], ["O", 0.5521, 0.5919, 0.9024], ["Y", 0.1491, 0.1572, 0.9318], ["O", 0.5613, 0.9572, 0.7557], ["O", 0.0631, 0.2701, 0.8416], ["O", 0.839, 0.4105, 0.7243], ["Y", 0.2926, 0.6257, 0.7959], ["O", 0.663, 0.8511, 0.9631], ["Y", 0.5354, 0.7454, 0.8685], ["Y", 0.7216, 0.5258, 0.7436], ["Y", 0.3125, 0.5306, 0.6761], ["O", 0.4909, 0.353, 0.8491], ["O", 0.9991, 0.5036, 0.9635], ["Y", 0.0911, 0.1769, 0.6767], ["O", 0.1828, 0.3476, 0.6428], ["O", 0.1842, 0.3377, 0.9623], ["O", 0.1702, 0.8291, 0.9048], ["O", 0.3365, 0.6794, 0.6424], ["O", 0.7176, 0.5125, 0.7945], ["O", 0.4797, 0.0034, 0.6428], ["O", 0.8563, 0.6748, 0.6421], ["Ga", 0.3723, 0.8968, 0.7419], ["Y", 0.5172, 0.1303, 0.8623], ["O", 0.6714, 0.668, 0.842], ["Y", 0.6996, 0.0413, 0.9322], ["Y", 0.6338, 0.9938, 0.8031], ["O", 0.3149, 0.7015, 0.7442], ["O", 0.5202, 0.0639, 0.9089]]}, "structure_after_r2scan": {"lattice_angstrom": [[9.228, 5.328, 0.0], [-9.228, 5.328, 0.0], [0.0, 0.0, 45.175]], "sites_fractional": [["Si", 0.0005, 0.5036, 0.6069], ["Si", 0.1694, 0.8376, 0.6049], ["Si", 0.0013, 0.0022, 0.6078], ["Si", 0.1704, 0.3407, 0.6067], ["Si", 0.3368, 0.6734, 0.6073], ["Si", 0.3301, 0.1669, 0.6082], ["Si", 0.5017, 0.5049, 0.6072], ["Si", 0.6693, 0.8405, 0.606], ["Si", 0.4987, 0.0071, 0.6064], ["Si", 0.6666, 0.3348, 0.6082], ["Si", 0.8357, 0.6701, 0.6043], ["Si", 0.8387, 0.1705, 0.6078], ["C", 0.1677, 0.6688, 0.593], ["C", 0.3328, 0.0046, 0.5922], ["C", 0.1671, 0.1707, 0.5936], ["C", 0.3367, 0.5059, 0.5931], ["C", 0.5015, 0.8393, 0.5929], ["C", 0.4994, 0.335, 0.5944], ["C", 0.668, 0.6708, 0.5928], ["C", 0.8365, 0.0043, 0.593], ["C", 0.6704, 0.1708, 0.5937], ["C", 0.8331, 0.5008, 0.5928], ["C", 0.002, 0.8371, 0.5921], ["C", 0.0023, 0.3384, 0.5933], ["Si", 0.1667, 0.6664, 0.551], ["Si", 0.333, 0.001, 0.5507], ["Si", 0.1667, 0.1672, 0.5515], ["Si", 0.334, 0.501, 0.5512], ["Si", 0.5001, 0.8344, 0.5511], ["Si", 0.4995, 0.3331, 0.5517], ["Si", 0.6665, 0.6672, 0.5509], ["Si", 0.834, 0.001, 0.5512], ["Si", 0.6677, 0.1674, 0.5515], ["Si", 0.8331, 0.4993, 0.551], ["Si", 0.0004, 0.8345, 0.5506], ["Si", 0.0001, 0.3342, 0.5513], ["C", 0.1667, 0.5, 0.5371], ["C", 0.3333, 0.8333, 0.5371], ["C", 0.1667, 1.0, 0.5371], ["C", 0.3333, 0.3333, 0.5371], ["C", 0.5, 0.6667, 0.5371], ["C", 0.5, 0.1667, 0.5371], ["C", 0.6667, 0.5, 0.5371], ["C", 0.8333, 0.8333, 0.5371], ["C", 0.6667, 1.0, 0.5371], ["C", 0.8333, 0.3333, 0.5371], ["C", 0.0, 0.6667, 0.5371], ["C", 0.0, 0.1667, 0.5371], ["Si", 0.1667, 0.5, 0.4952], ["Si", 0.3333, 0.8333, 0.4952], ["Si", 0.1667, 1.0, 0.4952], ["Si", 0.3333, 0.3333, 0.4952], ["Si", 0.5, 0.6667, 0.4952], ["Si", 0.5, 0.1667, 0.4952], ["Si", 0.6667, 0.5, 0.4952], ["Si", 0.8333, 0.8333, 0.4952], ["Si", 0.6667, 1.0, 0.4952], ["Si", 0.8333, 0.3333, 0.4952], ["Si", 0.0, 0.6667, 0.4952], ["Si", 0.0, 0.1667, 0.4952], ["C", 0.1667, 0.6667, 0.4812], ["C", 0.3333, 0.0, 0.4812], ["C", 0.1667, 0.1667, 0.4812], ["C", 0.3333, 0.5, 0.4812], ["C", 0.5, 0.8333, 0.4812], ["C", 0.5, 0.3333, 0.4812], ["C", 0.6667, 0.6667, 0.4812], ["C", 0.8333, 0.0, 0.4812], ["C", 0.6667, 0.1667, 0.4812], ["C", 0.8333, 0.5, 0.4812], ["C", 0.0, 0.8333, 0.4812], ["C", 0.0, 0.3333, 0.4812], ["Si", 0.1667, 0.6667, 0.4394], ["Si", 0.3333, 0.0, 0.4394], ["Si", 0.1667, 0.1667, 0.4394], ["Si", 0.3333, 0.5, 0.4394], ["Si", 0.5, 0.8333, 0.4394], ["Si", 0.5, 0.3333, 0.4394], ["Si", 0.6667, 0.6667, 0.4394], ["Si", 0.8333, 0.0, 0.4394], ["Si", 0.6667, 0.1667, 0.4394], ["Si", 0.8333, 0.5, 0.4394], ["Si", 0.0, 0.8333, 0.4394], ["Si", 0.0, 0.3333, 0.4394], ["C", 1.0, 0.5, 0.4256], ["C", 0.1667, 0.8333, 0.4256], ["C", 0.0, 0.0, 0.4256], ["C", 0.1667, 0.3333, 0.4256], ["C", 0.3333, 0.6667, 0.4256], ["C", 0.3333, 0.1667, 0.4256], ["C", 0.5, 0.5, 0.4256], ["C", 0.6667, 0.8333, 0.4256], ["C", 0.5, 1.0, 0.4256], ["C", 0.6667, 0.3333, 0.4256], ["C", 0.8333, 0.6667, 0.4256], ["C", 0.8333, 0.1667, 0.4256], ["Si", 1.0, 0.5, 0.3837], ["Si", 0.1667, 0.8333, 0.3837], ["Si", 0.0, 0.0, 0.3837], ["Si", 0.1667, 0.3333, 0.3837], ["Si", 0.3333, 0.6667, 0.3837], ["Si", 0.3333, 0.1667, 0.3837], ["Si", 0.5, 0.5, 0.3837], ["Si", 0.6667, 0.8333, 0.3837], ["Si", 0.5, 1.0, 0.3837], ["Si", 0.6667, 0.3333, 0.3837], ["Si", 0.8333, 0.6667, 0.3837], ["Si", 0.8333, 0.1667, 0.3837], ["C", 0.1667, 0.6667, 0.3697], ["C", 0.3333, 0.0, 0.3697], ["C", 0.1667, 0.1667, 0.3697], ["C", 0.3333, 0.5, 0.3697], ["C", 0.5, 0.8333, 0.3697], ["C", 0.5, 0.3333, 0.3697], ["C", 0.6667, 0.6667, 0.3697], ["C", 0.8333, 0.0, 0.3697], ["C", 0.6667, 0.1667, 0.3697], ["C", 0.8333, 0.5, 0.3697], ["C", 0.0, 0.8333, 0.3697], ["C", 0.0, 0.3333, 0.3697], ["H", 0.1667, 0.6667, 0.346], ["H", 0.3333, 0.0, 0.346], ["H", 0.1667, 0.1667, 0.346], ["H", 0.3333, 0.5, 0.346], ["H", 0.5, 0.8333, 0.346], ["H", 0.5, 0.3333, 0.346], ["H", 0.6667, 0.6667, 0.346], ["H", 0.8333, 0.0, 0.346], ["H", 0.6667, 0.1667, 0.346], ["H", 0.8333, 0.5, 0.346], ["H", 0.0, 0.8333, 0.346], ["H", 0.0, 0.3333, 0.346], ["Si", 0.0027, 0.4953, 0.9988], ["Si", 0.1641, 0.8267, 0.9983], ["Si", 0.9945, 0.9941, 0.9989], ["Si", 0.1664, 0.3278, 0.9987], ["Si", 0.3322, 0.6643, 0.999], ["Si", 0.3256, 0.1598, 0.0001], ["Si", 0.5027, 0.503, 0.9985], ["Si", 0.6661, 0.8343, 0.9995], ["Si", 0.4966, 0.9978, 0.9998], ["Si", 0.6677, 0.3325, 0.0083], ["Si", 0.8336, 0.6652, 0.9994], ["Si", 0.8357, 0.1671, 0.9995], ["C", 0.1663, 0.6633, 0.0136], ["C", 0.3304, 0.9963, 0.0134], ["C", 0.1628, 0.1618, 0.0139], ["C", 0.3338, 0.4977, 0.0128], ["C", 0.4986, 0.8324, 0.0133], ["C", 0.4978, 0.3316, 0.0127], ["C", 0.6676, 0.6669, 0.0133], ["C", 0.8318, 0.9989, 0.0138], ["C", 0.6654, 0.1641, 0.0141], ["C", 0.8352, 0.4992, 0.0139], ["C", 0.9995, 0.83, 0.0132], ["C", 0.0018, 0.3309, 0.0136], ["Si", 0.1669, 0.6659, 0.0551], ["Si", 0.3317, 0.9982, 0.0553], ["Si", 0.165, 0.1651, 0.0554], ["Si", 0.3332, 0.5, 0.0549], ["Si", 0.4992, 0.8328, 0.0553], ["Si", 0.4989, 0.3331, 0.0562], ["Si", 0.6669, 0.6675, 0.0552], ["Si", 0.8336, 0.9999, 0.0553], ["Si", 0.6665, 0.1655, 0.0565], ["Si", 0.8347, 0.5008, 0.0564], ["Si", 0.0, 0.8331, 0.0551], ["Si", 0.0013, 0.333, 0.0552], ["C", 0.1667, 0.5, 0.0696], ["C", 0.3333, 0.8333, 0.0696], ["C", 0.1667, 1.0, 0.0696], ["C", 0.3333, 0.3333, 0.0696], ["C", 0.5, 0.6667, 0.0696], ["C", 0.5, 0.1667, 0.0696], ["C", 0.6667, 0.5, 0.0696], ["C", 0.8333, 0.8333, 0.0696], ["C", 0.6667, 1.0, 0.0696], ["C", 0.8333, 0.3333, 0.0696], ["C", 0.0, 0.6667, 0.0696], ["C", 0.0, 0.1667, 0.0696], ["Si", 0.1667, 0.5, 0.1115], ["Si", 0.3333, 0.8333, 0.1115], ["Si", 0.1667, 1.0, 0.1115], ["Si", 0.3333, 0.3333, 0.1115], ["Si", 0.5, 0.6667, 0.1115], ["Si", 0.5, 0.1667, 0.1115], ["Si", 0.6667, 0.5, 0.1115], ["Si", 0.8333, 0.8333, 0.1115], ["Si", 0.6667, 1.0, 0.1115], ["Si", 0.8333, 0.3333, 0.1115], ["Si", 0.0, 0.6667, 0.1115], ["Si", 0.0, 0.1667, 0.1115], ["C", 0.1667, 0.6667, 0.1254], ["C", 0.3333, 0.0, 0.1254], ["C", 0.1667, 0.1667, 0.1254], ["C", 0.3333, 0.5, 0.1254], ["C", 0.5, 0.8333, 0.1254], ["C", 0.5, 0.3333, 0.1254], ["C", 0.6667, 0.6667, 0.1254], ["C", 0.8333, 0.0, 0.1254], ["C", 0.6667, 0.1667, 0.1254], ["C", 0.8333, 0.5, 0.1254], ["C", 0.0, 0.8333, 0.1254], ["C", 0.0, 0.3333, 0.1254], ["Si", 0.1667, 0.6667, 0.1672], ["Si", 0.3333, 0.0, 0.1672], ["Si", 0.1667, 0.1667, 0.1672], ["Si", 0.3333, 0.5, 0.1672], ["Si", 0.5, 0.8333, 0.1672], ["Si", 0.5, 0.3333, 0.1672], ["Si", 0.6667, 0.6667, 0.1672], ["Si", 0.8333, 0.0, 0.1672], ["Si", 0.6667, 0.1667, 0.1672], ["Si", 0.8333, 0.5, 0.1672], ["Si", 0.0, 0.8333, 0.1672], ["Si", 0.0, 0.3333, 0.1672], ["C", 1.0, 0.5, 0.181], ["C", 0.1667, 0.8333, 0.181], ["C", 0.0, 0.0, 0.181], ["C", 0.1667, 0.3333, 0.181], ["C", 0.3333, 0.6667, 0.181], ["C", 0.3333, 0.1667, 0.181], ["C", 0.5, 0.5, 0.181], ["C", 0.6667, 0.8333, 0.181], ["C", 0.5, 1.0, 0.181], ["C", 0.6667, 0.3333, 0.181], ["C", 0.8333, 0.6667, 0.181], ["C", 0.8333, 0.1667, 0.181], ["Si", 1.0, 0.5, 0.2229], ["Si", 0.1667, 0.8333, 0.2229], ["Si", 0.0, 0.0, 0.2229], ["Si", 0.1667, 0.3333, 0.2229], ["Si", 0.3333, 0.6667, 0.2229], ["Si", 0.3333, 0.1667, 0.2229], ["Si", 0.5, 0.5, 0.2229], ["Si", 0.6667, 0.8333, 0.2229], ["Si", 0.5, 1.0, 0.2229], ["Si", 0.6667, 0.3333, 0.2229], ["Si", 0.8333, 0.6667, 0.2229], ["Si", 0.8333, 0.1667, 0.2229], ["C", 0.1667, 0.6667, 0.2369], ["C", 0.3333, 0.0, 0.2369], ["C", 0.1667, 0.1667, 0.2369], ["C", 0.3333, 0.5, 0.2369], ["C", 0.5, 0.8333, 0.2369], ["C", 0.5, 0.3333, 0.2369], ["C", 0.6667, 0.6667, 0.2369], ["C", 0.8333, 0.0, 0.2369], ["C", 0.6667, 0.1667, 0.2369], ["C", 0.8333, 0.5, 0.2369], ["C", 0.0, 0.8333, 0.2369], ["C", 0.0, 0.3333, 0.2369], ["H", 0.1667, 0.6667, 0.2606], ["H", 0.3333, 0.0, 0.2606], ["H", 0.1667, 0.1667, 0.2606], ["H", 0.3333, 0.5, 0.2606], ["H", 0.5, 0.8333, 0.2606], ["H", 0.5, 0.3333, 0.2606], ["H", 0.6667, 0.6667, 0.2606], ["H", 0.8333, 0.0, 0.2606], ["H", 0.6667, 0.1667, 0.2606], ["H", 0.8333, 0.5, 0.2606], ["H", 0.0, 0.8333, 0.2606], ["H", 0.0, 0.3333, 0.2606], ["O", 0.6944, 0.3651, 0.9151], ["Y", 0.7004, 0.6978, 0.9314], ["O", 0.5074, 0.0952, 0.8065], ["Ga", 0.8048, 0.3152, 0.8915], ["O", 0.9942, 0.5114, 0.6447], ["O", 0.5126, 0.5087, 0.9623], ["O", 0.5074, 0.6909, 0.6955], ["Y", 0.2734, 0.2461, 0.7413], ["O", 0.4745, 0.4586, 0.7538], ["O", 0.4403, 0.1898, 0.7146], ["Y", 0.8125, 0.3049, 0.6759], ["O", 0.7992, 0.9433, 0.8186], ["O", 0.1283, 0.3385, 0.7659], ["O", 0.3363, 0.6649, 0.9625], ["O", 0.8392, 0.672, 0.8972], ["O", 0.6723, 0.5111, 0.6966], ["O", 0.9737, 0.4859, 0.8884], ["Y", 0.6482, 0.4781, 0.8741], ["O", 0.5103, 0.5143, 0.644], ["Y", 0.5284, 0.8908, 0.6712], ["Ga", 0.0038, 0.6802, 0.6589], ["Y", 0.0022, 0.8552, 0.7379], ["O", 0.6709, 0.8437, 0.6423], ["O", 0.961, 0.7365, 0.8223], ["O", 0.6659, 0.3347, 0.6448], ["Y", 0.5855, 0.1145, 0.7335], ["O", 0.3104, 0.5056, 0.8376], ["Y", 0.4692, 0.4327, 0.8074], ["Y", 0.5214, 0.6798, 0.7436], ["O", 0.2412, 0.9984, 0.846], ["Y", 0.4811, 0.3334, 0.675], ["Y", 0.9666, 0.6135, 0.93], ["O", 0.8581, 0.18, 0.6442], ["O", 0.0257, 0.7607, 0.6947], ["O", 0.6868, 0.8553, 0.8993], ["Y", 0.7744, 0.7404, 0.8027], ["Ga", 0.026, 0.6494, 0.7963], ["O", 0.7791, 0.151, 0.7826], ["O", 0.7539, 0.7346, 0.7504], ["O", 0.823, 0.1688, 0.9643], ["O", 0.3527, 0.8718, 0.7002], ["O", 0.2933, 0.347, 0.6963], ["Y", 0.2606, 0.0016, 0.7972], ["O", 0.1925, 0.3188, 0.9003], ["O", 0.1067, 0.0556, 0.7085], ["O", 0.3217, 0.1608, 0.964], ["Y", 0.6884, 0.6858, 0.6706], ["O", 0.1651, 0.8331, 0.6415], ["O", 0.3016, 0.2214, 0.7914], ["Y", 0.3338, 0.4924, 0.9328], ["Y", 0.007, 0.4293, 0.7431], ["O", 0.0262, 0.0073, 0.8856], ["Y", 0.0386, 0.8195, 0.8694], ["O", 0.5006, 0.0076, 0.9633], ["O", 0.0308, 0.3714, 0.6976], ["O", 0.6839, 0.0877, 0.6963], ["Y", 0.4937, 0.1904, 0.9339], ["Y", 0.9866, 0.1504, 0.7953], ["Y", 0.2408, 0.98, 0.6814], ["O", 0.8373, 0.1673, 0.8978], ["Y", 0.7408, 0.3063, 0.8079], ["O", 0.0056, 0.0025, 0.6439], ["Y", 0.3245, 0.818, 0.9294], ["O", 0.2326, 0.9223, 0.7503], ["O", 0.3221, 0.1593, 0.645], ["O", 0.1649, 0.8154, 0.9623], ["O", 0.9585, 0.6285, 0.7573], ["Y", 0.8435, 0.0197, 0.8663], ["Y", 0.2362, 0.1976, 0.8629], ["O", 0.5048, 0.6852, 0.7929], ["O", 0.3135, 0.6341, 0.8984], ["O", 0.9928, 0.4622, 0.8029], ["O", 0.2281, 0.7532, 0.8001], ["Y", 0.1306, 0.4348, 0.8707], ["O", 0.8319, 0.6537, 0.9633], ["O", 0.7048, 0.2816, 0.8557], ["O", 0.5435, 0.9122, 0.8485], ["O", 0.0371, 0.9982, 0.7748], ["O", 0.3337, 0.1575, 0.903], ["O", 0.9848, 0.9871, 0.9631], ["O", 0.5244, 0.5457, 0.9014], ["Y", 0.1393, 0.1274, 0.9316], ["O", 0.503, 0.8919, 0.7533], ["O", 0.04, 0.2171, 0.8429], ["O", 0.7737, 0.3384, 0.7314], ["Y", 0.2516, 0.5631, 0.7951], ["O", 0.6634, 0.837, 0.9632], ["Y", 0.4999, 0.6979, 0.8671], ["Y", 0.7069, 0.5011, 0.7434], ["Y", 0.2698, 0.5236, 0.6791], ["O", 0.463, 0.3103, 0.8479], ["O", 0.9983, 0.4925, 0.9635], ["Y", 0.0546, 0.1768, 0.6741], ["O", 0.1775, 0.3533, 0.6429], ["O", 0.1747, 0.3188, 0.9627], ["O", 0.1468, 0.7826, 0.9033], ["O", 0.343, 0.6825, 0.6435], ["O", 0.6867, 0.469, 0.7936], ["O", 0.4858, 0.0155, 0.6419], ["O", 0.8435, 0.6719, 0.641], ["Ga", 0.3082, 0.8092, 0.739], ["Y", 0.4736, 0.0751, 0.8592], ["O", 0.6374, 0.6253, 0.8411], ["Y", 0.69, 0.0157, 0.9327], ["Y", 0.5894, 0.936, 0.801], ["O", 0.2517, 0.6154, 0.7427], ["O", 0.5053, 0.0216, 0.9067]]}, "definitions": "The barrier for holes is the channel's valence edge less the insulator's, and that for electrons is the insulator's conduction edge less the channel's. By our own rule, the glass's valence edge passes over one filled level for every 20 anions, which in oxides usually puts it 0.2 to 0.7 eV under the highest, and with nitrogen can put it further. Its conduction edge passes over up to as many empty levels that are spread over fewer than ten atoms.", "run_times": ["r²SCAN and HSE06 on the channel's crystal (8 atoms): 8 s on 16 vCPUs (Intel Xeon).", "melt, quench and vibrations of the glass with PET-MAD, 6 runs (100 atoms): 735 to 2,559 s each on 4 vCPUs (AMD EPYC, Intel Xeon).", "r²SCAN relaxation of the glass in the DFT code, 6 runs (100 atoms): 115 to 402 s each on 16 vCPUs (AMD EPYC, Intel Xeon).", "levels of the glass in the DFT code, once with HSE06 and twice with dielectric-dependent PBE0, 6 runs (100 atoms): 218 to 368 s each on 16 vCPUs (AMD EPYC).", "melt and quench of the insulator on the channel with PET-MAD, 10 runs (275 atoms): 762 to 2,189 s each on 16 vCPUs (AMD EPYC, Intel Xeon).", "r²SCAN relaxation of the stack in the DFT code, 10 runs (371 atoms): 197 to 675 s each on 16 vCPUs (AMD EPYC, Intel Xeon)."]}